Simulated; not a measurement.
{"formula": "Ba5Au2Ga", "space_group": "I4/mcm", "property": "orbital make-up of the electronic states", "method": {"name": "r²SCAN, with Löwdin's projections of the states", "program": "our DFT code", "known_error": "In our tests on 61 crystals, our DFT code and VASP agreed within 0.05 eV on a centre and 1 point on a share nine times in ten, but another choice of orbitals often changes a share by 10 to 60% of itself, and typically moves a centre by 0.1 eV, or by 0.3 for an early metal's d and 0.7 for a metal's p."}, "notes": ["Our DFT code projects the states on free atoms' orbitals, made orthogonal by Löwdin's method, and our own script averages over energy, so counts and shares are approximate.", "A shell's centre is the mean energy of the middle 80% of its filled states, over all its element's atoms, and its marks are the means around their 10% and 90% points. Its count includes its share of the bonds, so a formally empty shell has one too.", "Energies are from the Fermi level, and states are counted down to −12 eV, or −17 for Ba 5p, Ga 4s and Ga 4p. A shell may have gaps between its marks, so its centre is a mean and needn't be a level. Weight in a distant band can pull a mark far out, and the centre too.", "Densities of states are of both spins, and are converged to about 5%, except beside narrow peaks and in dips. Those at the Fermi level are averaged over about 0.1 eV, so beside a steep edge they take in its tail.", "The rest of the states lies in shells that aren't named, such as most elements' outer s, or in no orbital, as between the atoms. Most metals' empty p shells aren't projected on, so their neighbours' counts and shares take in part of that weight.", "The empty d shell of Ba is projected on for the shares, and not for the counts.", "The d shell of Ba is wide enough to take in part of the neighbours' states, so its weight at the Fermi level can be too high.", "These states are calculated without spin–orbit coupling, which would split Au 5d and Ba 5p."], "caution": "The crystal's structure or ground state is in some doubt; see the notes after the results.", "structure": {"cell": {"a": 8.852, "c": 15.834}, "sites": [["Ba", "4c", 0, 0, 0], ["Ba", "16l", 0.1718, 0.6718, 0.1423], ["Au", "8h", 0.3802, 0.8802, 0], ["Ga", "4a", 0, 0, 0.25]], "relaxed_in": "r²SCAN", "starting_structure": "a calculated one from the Alexandria database"}, "values": {"filled_shells": {"Ba 5p": {"electrons_per_atom": 6.0, "centre_eV": -14.47, "lower_mark_eV": -14.9, "upper_mark_eV": -14.2}, "Au 5d": {"electrons_per_atom": 9.8, "centre_eV": -4.73, "lower_mark_eV": -5.2, "upper_mark_eV": -4.3}, "Ga 4s": {"electrons_per_atom": 1.7, "centre_eV": -5.41, "lower_mark_eV": -5.6, "upper_mark_eV": -4.3}, "Ga 4p": {"electrons_per_atom": 3.3, "centre_eV": -0.78, "lower_mark_eV": -2.4, "upper_mark_eV": -0.2}}, "states_at_the_fermi_level_per_eV_per_atom": 0.81, "mean_states_per_eV_per_atom_in_ranges_from_the_fermi_level": {"−1.5 to 0 eV": 0.7, "−0.3 to 0 eV": 0.77, "0 to 0.3 eV": 1.19, "0 to 1.5 eV": 1.28}, "shares_at_the_fermi_level_percent": {"Ba 5d": 64, "Ga 4p": 19, "Au 5d": 1, "the rest": 16}, "states_at_the_fermi_level_per_eV_per_atom_of_its_element": {"Ba 5d": 0.82, "Au 5d": 0.039, "Ga 4s": 0.023, "Ga 4p": 1.19}}, "ground_state": {"method": "r²SCAN", "program": "our DFT code", "energy_above_hull_meV_per_atom": 29, "magnetic_order": "ferromagnetic", "kind_of_order_is_decided_in_this_method": false}, "notes_on_the_results": {"notes": ["Within 1.5 eV of the Fermi level the density of states, per eV and atom and averaged over about 0.1 eV, is highest (1.71) at +1.35 eV. Within 1.5 eV of the Fermi level it is lowest (0.47) at −1.20 eV.", "The remaining notes are on the crystal's structure and ground state.", "The magnetic order is undecided, since no order with opposed spins was tried. DFT often gives a metal weak moments that the real one lacks, so this one's may not be real."]}, "run_times": {"this_property": ["Our DFT code, r²SCAN single point with density of states, 2 runs (16 atoms, 5×5×5 k-mesh, 9×9×9 k-mesh for the density of states, spin-polarised): 2.1 to 3.0 min each on 16 vCPUs (AMD EPYC).", "Of these, the runs added for the analysis of the shells (methods run: r²SCAN) used 34 vCPU-minutes.", "Of these, the runs added for the analysis of the Fermi level (methods run: r²SCAN) used 47 vCPU-minutes.", "A calculation may also rest on runs that weren't added for it."]}}